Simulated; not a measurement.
{"formula": "C10H10N2O8S2Zn", "space_group": "P-1", "property": "orbital make-up of the electronic states", "method": {"name": "r²SCAN+rVV10, with Löwdin's projections of the states", "program": "our DFT code", "known_error": "In our tests on 61 crystals, our DFT code and VASP agreed within 0.05 eV on a centre and 1 point on a share nine times in ten, but another choice of orbitals often changes a share by 10 to 60% of itself, and typically moves a centre by 0.1 eV, or by 0.3 for an early metal's d and 0.7 for a metal's p."}, "notes": ["Our DFT code projects the states on free atoms' orbitals, made orthogonal by Löwdin's method, and our own script averages over energy, so counts and shares are approximate.", "A shell's centre is the mean energy of the middle 80% of its filled states, over all its element's atoms, and its marks are the means around their 10% and 90% points. Its count includes its share of the bonds, so a formally empty shell has one too.", "In our tests against measurement (in arXiv:1505.05245 and arXiv:2007.11150), r²SCAN put the d states of Zn and Cd 1.6 to 3.2 eV too high.", "Energies are from the valence-band top, and states are counted down to −12 eV, or −17 for Zn 3d. A shell may have gaps between its marks, so its centre is a mean and needn't be a level. Weight in a distant band can pull a mark far out, and the centre too.", "The shares of the highest filled and the lowest empty state are means over any states that are degenerate with them. Those within 0.3 eV can differ, since a flatter band nearby can outweigh that state.", "The rest of the states lies in shells that aren't named, such as most elements' outer s, or in no orbital, as between the atoms. Most metals' empty p shells aren't projected on, so their neighbours' counts and shares take in part of that weight.", "The remaining notes are on the crystal's structure and ground state.", "The gap in r²SCAN+rVV10 is typically 20 to 30% too narrow, by our tests."], "caution": "Some of these results are doubtful; see the notes after them.", "values": {"filled_shells": {"N 2p": {"electrons_per_atom": 3.4, "centre_eV": -6.31, "lower_mark_eV": -10.7, "upper_mark_eV": -2.1}, "H 1s": {"electrons_per_atom": 0.6, "centre_eV": -6.07, "lower_mark_eV": -9.9, "upper_mark_eV": -3.3}, "Zn 3d": {"electrons_per_atom": 9.9, "centre_eV": -3.97, "lower_mark_eV": -5.5, "upper_mark_eV": -2.0}, "C 2p": {"electrons_per_atom": 2.7, "centre_eV": -4.73, "lower_mark_eV": -9.3, "upper_mark_eV": -1.1}, "O 2p": {"electrons_per_atom": 4.9, "centre_eV": -2.61, "lower_mark_eV": -6.8, "upper_mark_eV": -0.2}, "S 3p": {"electrons_per_atom": 1.2, "centre_eV": -5.79, "lower_mark_eV": -7.0, "upper_mark_eV": -3.1}}, "shares_within_0.3_eV_of_the_valence_band_top_percent": {"O 2p": 92, "Zn 3d": 3, "C 2p": 3, "the rest": 1}, "shares_within_0.3_eV_of_the_conduction_band_bottom_percent": {"C 2p": 72, "N 2p": 24, "O 2p": 1, "the rest": 3}, "shares_of_the_highest_filled_state_percent": {"O 2p": 88, "C 2p": 7, "Zn 3d": 4, "the rest": 1}, "shares_of_the_lowest_empty_state_percent": {"C 2p": 72, "N 2p": 23, "O 2p": 1, "the rest": 3}}, "structure": {"cell": {"a": 8.343, "b": 8.726, "c": 10.064, "alpha": 77.25, "beta": 67.26, "gamma": 87.24}, "sites": [["N", "2i", 0.0019, 0.2057, 0.1809], ["N", "2i", 0.2693, 0.4369, 0.2064], ["H", "2i", 0.0471, 0.6809, 0.8219], ["H", "2i", 0.0505, 0.1336, 0.5789], ["H", "2i", 0.1214, 0.6859, 0.4274], ["H", "2i", 0.1445, 0.8595, 0.5952], ["H", "2i", 0.1411, 0.2606, 0.9561], ["H", "2i", 0.2124, 0.4116, 0.4291], ["H", "2i", 0.2531, 0.752, 0.958], ["H", "2i", 0.2554, 0.9913, 0.9515], ["H", "2i", 0.3157, 0.3227, 0.208], ["H", "2i", 0.3366, 0.4753, 0.9801], ["Zn", "2i", 0.4831, 0.2405, 0.5397], ["C", "2i", -0.003, 0.0504, 0.6836], ["C", "2i", 0.0523, 0.899, 0.6897], ["C", "2i", 0.1088, 0.1678, 0.0547], ["C", "2i", 0.1155, 0.9052, 0.188], ["C", "2i", 0.1606, 0.6438, 0.3267], ["C", "2i", 0.1687, 0.018, 0.0551], ["C", "2i", 0.1722, 0.7424, 0.1931], ["C", "2i", 0.211, 0.4912, 0.3305], ["C", "2i", 0.2377, 0.6819, 0.0656], ["C", "2i", 0.2852, 0.5278, 0.0757], ["O", "2i", 0.1211, 0.5033, 0.8223], ["O", "2i", 0.2757, 0.3359, 0.6584], ["O", "2i", 0.3105, 0.6195, 0.5719], ["O", "2i", 0.3559, 0.9059, 0.7371], ["O", "2i", 0.3654, 0.1608, 0.4335], ["O", "2i", 0.3973, 0.1502, 0.1879], ["O", "2i", 0.3959, 0.9099, 0.3612], ["O", "2i", 0.4356, 0.4868, 0.7467], ["S", "2i", 0.2885, 0.4873, 0.703], ["S", "2i", 0.456, 0.0806, 0.3072]], "relaxed_in": "r²SCAN+rVV10", "starting_structure": "a measured one from the Crystallography Open Database"}, "ground_state": {"method": "r²SCAN+rVV10", "program": "our DFT code", "energy_above_hull_meV_per_atom": 193, "magnetic_order": "none"}, "notes_on_the_results": {"notes": ["What a shell has below the lowest energy that is counted, as in the 2s bands of N, O and F, is left out, so its count can be short. That limit may run through a band here, so the marks and centres of N 2p may depend on it."]}, "run_times": {"this_property": ["Our DFT code, r²SCAN+rVV10 single point with density of states (66 atoms, 36 k-points, 336-point k-mesh for the density of states): 4.1 min on 16 vCPUs (AMD EPYC)."]}}